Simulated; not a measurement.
{"formula": "YCu6O8Cl", "space_group": "Fm-3m", "property": "plasma frequency and Fermi velocity", "method": {"name": "r²SCAN", "program": "The DFT code and BoltzTraP2 26.3.1", "known_error": "In our tests on 28 metals, its plasma frequencies missed the measured ones by 13% in the median and were mostly too high, most of all in the magnets Fe and FeSn, at 1.7 and 2.6 times the measured."}, "notes": ["BoltzTraP2 interpolated the bands from 428 irreducible k-points. The sums over the Fermi surface are at 300 K, without spin–orbit coupling, averaged over magnetic domains. The plasma frequency is Drude's, unscreened. All electrons are taken to have one mean free path λ, which isn't calculated. Correlations that make electrons heavier are left out.", "These are the figures of the magnetic order that is given, and can change much with that order.", "The remaining notes are on the crystal's structure and ground state.", "Without a U, r²SCAN can turn an insulating oxide or halide with moments into a metal.", "r²SCAN can give a metal moments that are too large, or that the real one lacks, and can choose the wrong order."], "caution": "The crystal's structure or ground state is in some doubt; see the notes after the results.", "structure": {"cell": {"a": 9.177}, "sites": [["Y", "4a", 0, 0, 0], ["Cu", "24d", 0, 0.25, 0.25], ["Cl", "4b", 0.5, 0.5, 0.5], ["O", "32f", 0.1446, 0.1446, 0.1446]], "relaxed_in": "r²SCAN", "starting_structure": "a calculated one from the Materials Project"}, "values": {"plasma_frequency_eV": 1.34, "rms_fermi_velocity_1e5_m_per_s": 2.79, "resistivity_times_mean_free_path_1e-16_ohm_m2": 78.0, "spin_polarisation_of_current_percent": 100}, "ground_state": {"method": "r²SCAN", "program": "dft", "energy_above_hull_meV_per_atom": 0, "magnetic_order": "ferrimagnetic"}, "notes_on_the_results": {"notes": ["The mean plasma frequency is 1.34 eV for the majority spin and 0.02 eV for the minority spin, which add in squares. In these sums the two spins have 0.11 and 0.00 states per eV and atom. With one relaxation time, the current's spin polarisation is 100%, in favour of the majority spin.", "The remaining notes are on the crystal's structure and ground state.", "In its magnetic order, a distortion strains the crystal by up to 0.4% and shifts atoms by up to 0.03 Å, which is averaged out in the structure that is given."]}, "run_times": {"this_property": ["r²SCAN single point with band energies, 5 runs (16 atoms, 8×8×8 k-mesh, spin-polarised): from 30 s (bands at 64 k-points) to 75 s (bands at 320 k-points) on 16 vCPUs (AMD EPYC), summing to 4.3 min.", "BoltzTraP2, band interpolation and Boltzmann transport, 3 runs (16 atoms, 8 bands): from 5 s (64 irreducible k-points) to 6 s (428 irreducible k-points) on 4 vCPUs (AMD EPYC), summing to 16 s.", "Together these used 69 vCPU-minutes."]}}